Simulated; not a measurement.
{"formula": "BaTiSeS2", "space_group": "C222_1", "property": "surface energy and work function", "of": {"face": "(0 4 1)", "terminations": ["S (out of BaSeS2), with BaSe (out of BaSeS2) at 0.34 Å and Ti at 1.51 Å beneath it as cut", "2 S (out of BaSeS2), with Ti at 0.14 Å, BaSeS (out of BaSeS2) at 0.30 Å and Ti at 1.48 Å beneath it as cut"]}, "method": {"name": "r²SCAN on a slab", "program": "dft", "known_error": "In our r²SCAN tests, work functions were 0.2 eV too low on average and up to 0.7 (37 faces of 16 crystals), and five elements' mean surface energies within 21% of measurement; compounds' are untested."}, "notes": ["The surface stress is rough: in our test on one face of a metal, it went from 0.8 to 1.9 N/m with the mesh and the thickness.", "The cut isn't flat, but goes round some atoms.", "The slab's two sides differ, so its energy and stress are their means, and any pair of numbers is in the order of the terminations.", "The slab is bare and stoichiometric. A learned potential (PET-OMat) chose its cut and starting positions, from which r²SCAN relaxed it, with its middle held. A reconstruction may have been missed, and no other thickness was tried."], "caution": "Some of these results are doubtful; see the notes after them.", "structure": {"cell": {"a": 6.882, "b": 12.017, "c": 5.902}, "sites": [["Ba", "4b", 0, 0.1681, 0.25], ["Ti", "4a", 0.5408, 0, 0], ["Se", "4b", 0, 0.6745, 0.25], ["S", "8c", 0.2469, 0.4243, 0.261]], "relaxed_in": "r²SCAN", "starting_structure": "a calculated one, made by putting other elements into a structure from the Materials Project or the Crystallography Open Database and relaxing it with the learned potential PET-OMat", "slab": {"atoms": 40, "thickness_A": 10.7, "surface_cell": {"a": 6.88, "b": 13.69, "gamma": 75.4}}}, "values": {"mean_surface_energy_J_per_m2": 0.37, "work_function_eV": null, "mean_tensile_surface_stress_averaged_over_directions_N_per_m": 0.6, "outer_atoms_move_out_from_slab_middle_A": [{"S": -0.3}, {"S": -0.09}]}, "ground_state": {"method": "r²SCAN", "program": "dft", "energy_above_hull_meV_per_atom": 9, "magnetic_order": "none"}, "notes_on_the_results": {"notes": ["The crystal has next to no gap, but the slab has one of 0.58 eV, and its Fermi level is taken at the middle of that. So its levels are unreliable, and aren't given as values.", "Relaxing moves S atoms by up to 1.6 Å, so the values are of a face that has rearranged, and may no longer end as it was cut.", "The atoms of so soft a crystal can stay where the learned potential left them, with forces under the limit, so the outer atoms' moves are unsure.", "The cut breaks 13.2 Ba–S (3.41 to 3.66 Å), 6.6 Ba–Se (3.51 Å), 2.2 Ti–S (2.60 Å), 1.1 Ti–Se (2.58 Å) and 1.1 Ti–Ti (3.00 Å) bonds per nm², for the two new faces together.", "The remaining notes are on the crystal's structure and ground state.", "The ground state's bands, in r²SCAN, touch or overlap only slightly, and that functional can close a real gap."]}, "run_times": {"this_property": ["The learned potential PET-OMat, first guess at the structure, which DFT may not use (10 atoms): 9 s on 4 vCPUs (AMD EPYC).", "The learned potential PET-OMat, screening and relaxations of candidate slabs, 4 runs (at most 112 atoms): from 64 s (1 face) to 4.2 min (12 faces) on 16 vCPUs (AMD EPYC), summing to 8.2 min.", "r²SCAN relaxation in a fixed cell, 4 runs (cell with vacuum): from 70 s (30 atoms, 28 k-points, 6 steps) to 2.3 min (40 atoms, 18 k-points, 8 steps) on 16 vCPUs (AMD EPYC), summing to 6.7 min.", "r²SCAN single point, 7 runs: from 28 s (10 atoms, 950 k-points) to 81 s (30 atoms, 48 k-points, cell with vacuum) on 16 vCPUs (AMD EPYC), summing to 6.6 min.", "r²SCAN single point with band energies, 4 runs (cell with vacuum): from 82 s (30 atoms, 50 k-points, bands at 18 k-points) to 2.3 min (40 atoms, 32 k-points, bands at 17 k-points) on 16 vCPUs (AMD EPYC), summing to 7.3 min.", "Together these used 7.7 vCPU-hours.", "These runs were for 4 cuts of its faces together."]}}